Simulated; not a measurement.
{"formula": "Sm2Zn6Ge3", "space_group": "P-62m", "property": "optical response and colour of a metal", "method": {"name": "r²SCAN", "program": "our DFT code", "known_error": "In our tests on 21 metals, its reflectance near 633 nm missed the measured one by 4 percentage points in the median, but by 19 to 28 in copper, TiN and AuAl₂, and in an earlier test by 38 in VN."}, "notes": ["The spectrum is that of independent particles, without local fields or spin–orbit coupling. The free electrons' damping isn't calculated, but taken as 0.1 eV. The transitions between bands are smeared by 0.1 eV, and their lifetimes, which would smooth peaks and dips, are left out.", "A reflectance is a flat surface's at normal incidence, and the colour is that of its mirror reflection in daylight. They and ε are means over polarisations. The film is free-standing and has that mean ε, and the sunlight is AM1.5G. The sphere is far smaller than the wavelength, and a value for a range is a mean over photon energy.", "The 4f electrons of Sm are held in the core, so every transition from or to them is missing.", "The lowest plasmon is taken as the first energy at which ε₁ rises through zero with an ε₂ under 2, or under 5 if that zero is sharp. The strongest peak of energy loss can lie far higher. Over 8 eV ε₁ often grazes zero, so the plasmon can be many eV wide, and another zero could have counted. Its energy hasn't been tested against measurement.", "The remaining notes are on the crystal's structure and ground state.", "Sm is calculated as trivalent, with its 4f electrons held in the core, so their moment and levels are left out. Its PAW file is pslibrary's, regenerated with an added f projector that was set by agreement with VASP."], "structure": {"cell": {"a": 7.56, "c": 4.04}, "sites": [["Sm", "2c", "1/3", "2/3", 0], ["Zn", "3f", 0.1893, 0, 0], ["Zn", "3g", 0.7121, 0, 0.5], ["Ge", "3g", 0.3832, 0, 0.5]], "relaxed_in": "r²SCAN", "starting_structure": "a measured one from the Crystallography Open Database"}, "values": {"unscreened_plasma_energy_of_free_electrons_eV": 1.99, "least_unscreened_plasma_energy_over_polarisations_eV": 1.81, "polarisation_of_plasmon_and_onset": "along c", "lowest_plasmon_eV": 14.86, "interband_onset_eV": null, "reflectance_percent": {"450 nm": 62, "550 nm": 60, "633 nm": 60, "650 nm": 60}, "permittivity_at_633_nm": {"ε1": 18, "ε2": 40}, "interband_ε2": {"0.5 eV": 7.1, "0.75 eV": 13, "1 eV": 22, "1.25 eV": 22, "1.5 eV": 26, "2 eV": 40, "3 eV": 22, "5 eV": 8.3}, "colour_CIELAB": {"L*": 82, "a*": -1, "b*": -1, "C*": 2}, "sunlight_absorbed_by_an_opaque_piece_percent": 43, "daylight_through_a_10_nm_film_percent": 10, "width_of_hyperbolic_range_eV": 0.0, "absorption_of_a_small_sphere_in_water_um2_per_um3": {"400 to 700 nm": 8.1, "700 to 1350 nm": 2.1}, "mean_interband_ε2_from_800_to_2500_nm": 19}, "ground_state": {"method": "r²SCAN", "program": "our DFT code", "energy_above_hull_meV_per_atom": 0, "magnetic_order_without_4f_moments": "none"}, "notes_on_the_results": {"notes": ["The free electrons' plasma energy is 1.99 eV (1.8 across c and 2.3 along c). The plasmon is given for light polarised along c, where the crystal conducts best. That polarisation's ε₁ first rises through zero at 0.36 eV, but with an ε₂ of 17 that is too damped to count as a plasmon. The lowest zero that is sharp, or has little loss, is the plasmon at 14.86 eV.", "Up to 8 eV, the mean ε₂ of the transitions between bands has a local peak of 40 at 2.0 eV. For light polarised along c, the ε₂ of the transitions between bands is already over 1 at 0.3 eV, the lowest energy that is looked at, so no onset is given. A clear window, in which it stays under 1 just above the plasmon, is looked for only where the plasmon lies under 5 eV.", "At 633 nm, depending on the polarisation, it reflects 58% across c and 64% along c, a contrast of 6 points.", "The absorption of a small sphere of it in water has no strong, clear peak between 0.5 and 5 eV, but rises to 56 μm² per μm³ by 5 eV. The sphere's plasmon needs ε₁ near −3.5 and a small ε₂.", "From 2.37 eV to 2.50 eV, ε₁ is negative for one polarisation and positive for another, and that is the widest of several such stretches. But to count as hyperbolic it has to be larger in size than ε₂ in both, and no such range is 0.05 eV wide. Within that stretch it comes nearest at 2.43 eV, where ε is 5.5 + 40i across c and −5.1 + 37i along c."]}, "run_times": {"this_property": ["Our DFT code, r²SCAN single point with independent-particle optics (11 atoms, 396 k-points, 69 empty bands): 75 min on 4 vCPUs (AMD EPYC)."]}}